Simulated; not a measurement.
{"formula": "C", "space_group": "Fd-3m", "property": "a dopant's or impurity's charge states, levels and formation energy", "of": {"defect": "P on C's site"}, "series": ["Guests on C's site in C (Fd-3m)", "P on C's site in different crystals"], "results": {"r²SCAN": {"method": {"name": "r²SCAN supercell at one k-point, searched from several starting structures in PBEsol, corrected for its size, and set against HSE06's band edges, with the energies of the states that are stable or nearly so from a larger supercell of 280 atoms", "program": "VASP 6.6.1 for the supercells and the alignment of the band edges, and our DFT code for the host's permittivities, gap in HSE06 and competing phases, with our own scripts for the search, the relaxations and the size correction", "known_error": "As it's run here, 16 levels of single donors were 0.12 eV from measured ones on average, or 39% of their mean depth. It gave no value for 4 more, which may be the harder ones. The tests of the method as it's run here weren't blind: the calculation, and our rules for which values count, were refined after results on those cases had been seen, though nothing was fitted to them. With earlier builds and no larger supercell, a blind test missed our pass mark on 20 donors, whose depths were 0.15 eV from measured ones on average (75% of the mean depth). Formation energies were checked only for 8 interstitial 3d metals in Si, and were 0.43 eV (16%) from measured ones on average, and mostly too low.", "formation_energies": "They are VASP's, all raised by 0.06 eV, which is our DFT code's difference from it on single points at a charge of +1, each with its own elements. That is because VASP's PAW files here are lighter."}, "values": {"host_band_gap_in_HSE06_eV": 5.3, "stable_charges": [1, 0], "further_charges_may_be_stable": true, "transition_levels": [{"charges": "+1/0", "above_valence_band_eV": null, "below_conduction_band_eV": null}], "formation_energy_with_fermi_level_at_valence_band_top_eV": {"+1": 2.42, "0": null, "-1": 12.86}, "formation_energy_with_fermi_level_in_mid_gap_eV": 5.07, "growth_for_these_energies": {"favours_the_defect": "most", "chemical_potentials_from_elements_at_0_K_eV": {"P": 0.0, "C": 0.12}, "in_equilibrium_with": ["elemental P"]}, "unpaired_electrons": {"+1": 0, "0": 1}}, "bader_charges": {"method": "Bader's partition of r²SCAN's density in our DFT code, on VASP's structures and spins, in units of e. They are usually much smaller than formal charges.", "by_the_cell's_charge": {"+1": {"guest": 3.28, "atom_that_it_replaces": 0.0, "nearest_neighbours": [{"element": "C", "count": 4, "mean_charge": -0.83, "in_the_perfect_crystal": 0.0}]}, "0": {"guest": 3.15, "atom_that_it_replaces": 0.0, "nearest_neighbours": [{"element": "C", "count": 4, "mean_charge": -0.8, "in_the_perfect_crystal": 0.0}]}}}, "second_code": {"method": "Our DFT code repeated the stable states in r²SCAN as single points on VASP's structures and spins, with its own PAW files and its own energies of the elements. It then searched each for a lower electronic state, with the spin free and the atoms held. The structures, the band edges, any change in a larger supercell and any hydrogen-like estimate are taken from the first calculation, so those aren't checked.", "formation_energy_from_the_elements_in_mid_gap": {"VASP_eV": 4.89, "dft_eV": 4.95, "difference_as_percent": 1.2}, "search_by_charge": {"+1": "It found no state more than 0.05 eV lower.", "0": "It found no state more than 0.05 eV lower."}}}, "HSE06": {"method": {"name": "HSE06 supercell at one k-point, with the atoms relaxed from where r²SCAN left them after a search in PBEsol, and corrected for its size, with r²SCAN's changes of energy in a larger supercell of 280 atoms", "program": "Our DFT code, after the semilocal runs in VASP 6.6.1, with our own scripts for the search, the relaxations and the size correction", "known_error": "As it's run here, 19 levels of single donors were 0.10 eV from measured ones on average, or 32% of their mean depth. It gave no value for 1 more, which may be the harder ones. The tests of the method as it's run here weren't blind: the calculation, and our rules for which values count, were refined after results on those cases had been seen, though nothing was fitted to them. With an earlier build of VASP, no larger supercell and the atoms held, a blind test missed our pass mark on 20 donors, whose depths were 0.13 eV from measured ones on average (59% of the mean depth)."}, "values": {"host_band_gap_eV": 5.3, "stable_charges": [1, 0], "further_charges_may_be_stable": true, "transition_levels": [{"charges": "+1/0", "above_valence_band_eV": 4.66, "below_conduction_band_eV": 0.64}], "capture_of_a_carrier": {"charge_before": 0, "captures": "hole", "zero_phonon_line_eV": 4.66, "relaxation_energy_eV": 0.09, "mean_phonon_energy_meV": 107, "huang_rhys_factor": 0.9, "classical_barrier_to_nonradiative_capture_eV": 55.6, "emission_peak_if_radiative_eV": 4.57, "emission_width_at_300_K_eV": 0.24}}}, "DD-RSH-CAM": {"method": {"name": "DD-RSH-CAM supercell at one k-point, with the atoms relaxed from where r²SCAN left them after a search in PBEsol, and corrected for its size, with r²SCAN's changes of energy in a larger supercell of 280 atoms", "program": "Our DFT code, after the semilocal runs in VASP 6.6.1, with our own scripts for the search, the relaxations and the size correction", "known_error": "As it's run here, 20 levels of single donors were 0.15 eV from measured ones on average, or 50% of their mean depth, and mostly too deep. The tests of the method as it's run here weren't blind: the calculation, and our rules for which values count, were refined after results on those cases had been seen, though nothing was fitted to them. With an earlier build of VASP, no larger supercell and the atoms held, a blind test missed our pass mark on 17 donors, whose depths were 0.19 eV from measured ones on average (79% of the mean depth)."}, "values": {"host_band_gap_eV": 5.56, "stable_charges": [1, 0], "further_charges_may_be_stable": true, "transition_levels": [{"charges": "+1/0", "above_valence_band_eV": 4.78, "below_conduction_band_eV": 0.77}], "capture_of_a_carrier": {"charge_before": 0, "captures": "hole", "zero_phonon_line_eV": 4.78, "relaxation_energy_eV": 0.08, "mean_phonon_energy_meV": null, "huang_rhys_factor": null, "classical_barrier_to_nonradiative_capture_eV": null, "emission_peak_if_radiative_eV": 4.7}}}}, "formation_energy_from_the_elements_in_mid_gap": {"about": "The guest comes from its element at 0 K, and any atom that it replaces returns to its own, so no compound limits their chemical potentials. The Fermi level is in the middle of HSE06's gap, and each method has its own lowest charge there. The elements have r²SCAN's structures and magnetic orders in each method, but for weak moments and moves worth under 0.05 eV, and any change that r²SCAN found in a larger supercell is added in each. Unless it's noted otherwise, the r²SCAN and rev-vdW-DF2 values are VASP's, shifted by our DFT code's difference from it on single points in r²SCAN. The HSE06 value comes from the same code and supercells as its levels, with no dispersion forces. The rev-vdW-DF2 value comes from single points in VASP on r²SCAN's structures and spins, at each charge within 0.5 eV of the lowest in r²SCAN. HSE06's and rev-vdW-DF2's formation energies haven't been checked against measurements.", "r²SCAN": {"program": "VASP, shifted towards our DFT code", "charge": 1, "energy_eV": 4.95}, "HSE06": {"program": "our DFT code", "charge": 1, "energy_eV": 4.86, "by_charge_with_fermi_level_at_valence_band_top_eV": {"+1": 2.21, "0": 6.87}}, "rev-vdW-DF2": {"program": "VASP, shifted towards our DFT code", "charge": 1, "energy_eV": 5.24}, "agreement": {"on_the_sign": "they agree", "spread_eV": 0.38, "spread_as_percent_of_the_mean_size": 8}}, "explaining_quantities": {"about": "These are for the first supercell, and the charges that came out stable, except those whose energy is only an estimate. Each functional relaxes from the last one's structure, and stops once it's predicted to gain under 8 meV more (16 in r²SCAN, after its first step), so distances may be a few hundredths of an Å off its own minimum, or still the last one's. One k-point can split bonds that should be equal, by as much as 6% for a soft centre in a narrow gap, and so a splitting of that size doesn't show a real distortion. A guest's move off its site may be false too. Orbitals are Kohn–Sham ones at the supercell's one k-point, which misses the band edges, and count from that functional's own valence-band top with no correction for the cell's charge, so they aren't transition levels. The nearest atoms needn't all be bonded.", "host_band_edges_on_r²SCAN's_structure_with_the_mean_potentials_aligned": {"r²SCAN": {"valence_band_top_eV": 0.0, "conduction_band_bottom_eV": 4.33}, "HSE06": {"valence_band_top_eV": -0.6, "conduction_band_bottom_eV": 4.7}}, "host_static_permittivity_in_r²SCAN_principal_values": [5.8, 5.8, 5.8], "r²SCAN": {"moments_and_shares": "within VASP's atomic spheres", "nearest_atoms_of_the_replaced_atom_Å": {"C": [1.54, 1.54, 1.54, 1.54]}, "by_charge": {"+1": {"nearest_atoms_Å": {"C": [1.68, 1.68, 1.68, 1.68]}, "guest_off_its_site_Å": 0.0, "largest_move_of_a_host_atom_Å": 0.14, "the_cell's_moment_μB": 0, "highest_filled_orbital": {"eV": -0.36, "percent_on_the_guest": 0}, "lowest_empty_orbital": {"eV": 4.43, "percent_on_the_guest": 10}}, "0": {"is_settled": false, "nearest_atoms_Å": {"C": [1.67, 1.68, 1.69, 1.69]}, "guest_off_its_site_Å": 0.01, "the_cell's_moment_μB": 1, "moment_on_the_guest_μB": 0.08, "highest_filled_orbital": {"eV": 4.4, "percent_on_the_guest": 12}, "lowest_empty_orbital": {"eV": 4.69, "percent_on_the_guest": 6}}}}, "HSE06": {"moments_and_shares": "Hirshfeld's and Voronoi's, in our DFT code", "nearest_atoms_of_the_replaced_atom_Å": {"C": [1.54, 1.54, 1.54, 1.54]}, "by_charge": {"+1": {"nearest_atoms_Å": {"C": [1.7, 1.69, 1.7, 1.7]}, "guest_off_its_site_Å": 0.0, "largest_move_of_a_host_atom_Å": 0.16, "the_cell's_moment_μB": 0, "highest_filled_orbital": {"eV": -0.39, "percent_on_the_guest": 0}, "lowest_empty_orbital": {"eV": 5.35, "percent_on_the_guest": 15}}, "0": {"nearest_atoms_Å": {"C": [1.69, 1.69, 1.7, 1.71]}, "guest_off_its_site_Å": 0.01, "largest_move_of_a_host_atom_Å": 0.16, "the_cell's_moment_μB": 1, "moment_on_the_guest_μB": 0.2, "highest_filled_orbital": {"eV": 4.93, "percent_on_the_guest": 19}, "lowest_empty_orbital": {"eV": 5.66, "percent_on_the_guest": 10}}}}, "DD-RSH-CAM": {"moments_and_shares": "Hirshfeld's and Voronoi's, in our DFT code", "nearest_atoms_of_the_replaced_atom_Å": {"C": [1.54, 1.54, 1.54, 1.54]}, "by_charge": {"+1": {"nearest_atoms_Å": {"C": [1.7, 1.69, 1.7, 1.7]}, "guest_off_its_site_Å": 0.0, "largest_move_of_a_host_atom_Å": 0.16, "the_cell's_moment_μB": 0, "highest_filled_orbital": {"eV": -0.41, "percent_on_the_guest": 0}, "lowest_empty_orbital": {"eV": 5.64, "percent_on_the_guest": 15}}, "0": {"nearest_atoms_Å": {"C": [1.69, 1.69, 1.7, 1.71]}, "guest_off_its_site_Å": 0.01, "largest_move_of_a_host_atom_Å": 0.16, "the_cell's_moment_μB": 1, "moment_on_the_guest_μB": 0.18, "highest_filled_orbital": {"eV": 4.88, "percent_on_the_guest": 17}, "lowest_empty_orbital": {"eV": 5.93, "percent_on_the_guest": 10}}}}}, "structure": {"host": {"relaxed_in": "r²SCAN", "relaxed_by": "our DFT code", "origin_choice": 2, "cell": {"a": 3.56}, "sites": [["C", "8a", 0.125, 0.125, 0.125]], "starting_structure": "a measured one from the Crystallography Open Database"}, "defect_in_r²SCAN": {"supercell_vectors_Å": [[7.119, -7.119, 0.0], [7.119, 0.0, 7.119], [0.0, -7.119, 7.119]], "the_16_nearest_atoms_from_the_guest_by_charge_Å": {"+1": [["C", -0.97, 0.97, 0.97], ["C", -0.97, -0.97, -0.97], ["C", 0.97, 0.97, -0.97], ["C", 0.97, -0.97, 0.97], ["C", -1.81, 1.81, 0.0], ["C", 0.0, 1.81, -1.81], ["C", 0.0, 1.81, 1.81], ["C", 0.0, -1.81, 1.81], ["C", 1.81, 0.0, 1.81], ["C", 1.81, 1.81, 0.0], ["C", -1.81, 0.0, -1.81], ["C", 1.81, -1.81, 0.0], ["C", 1.81, 0.0, -1.81], ["C", 0.0, -1.81, -1.81], ["C", -1.81, -1.81, 0.0], ["C", -1.81, 0.0, 1.81]], "0, not settled": [["C", -0.96, -0.98, -0.96], ["C", -0.96, 0.98, 0.95], ["C", 1.0, -0.98, 0.95], ["C", 1.0, 0.98, -0.95], ["C", -1.79, 0.01, 1.8], ["C", -1.79, -0.01, -1.8], ["C", 0.02, -1.8, 1.8], ["C", 0.02, 1.81, -1.8], ["C", 0.0, -1.81, -1.8], ["C", -1.8, -1.81, 0.0], ["C", 0.0, 1.81, 1.8], ["C", -1.8, 1.81, 0.0], ["C", 1.82, -0.01, 1.8], ["C", 1.82, 0.01, -1.8], ["C", 1.83, -1.81, 0.0], ["C", 1.83, 1.82, 0.0]]}}}, "notes": {"on all the methods": ["Charges from +1 to −3 were calculated, in a supercell of 128 atoms whose images lie 10.1 Å apart. There, at one mean-value k-point, away from Γ, VASP relaxed 24 defect structures with PBEsol, and then, with r²SCAN, the best at each charge that the defect held. A relaxation stops, often at its first step in the second functional, once it is predicted to gain under 4 meV more in the first or 8 meV in the second (16 after its first step), and that gain is counted. One that runs out of steps may have up to 50 meV left. The size correction (after Kumagai and Oba) uses a static permittivity of 5.8. Of the structures in PBEsol, 8 began from random distortions, at charges of +1 and 0. Where PBEsol left other forms near the best there, the lowest few were relaxed in r²SCAN too. That stage found no clearly lower state that is counted.", "At a charge of −1 the extra electrons spread widely from each of the search's usual starting structures that settled in PBEsol, whose conduction band lies too low. So three distorted starting structures were relaxed again at a k-point where that band lies 0.20 eV higher. The lowest structure that kept those electrons localised gave no such state back at the usual k-point, with its atoms held. A DX centre isn't ruled out.", "Only the nearest neighbours are listed, so longer bonds may be left out.", "Every value leaves out spin–orbit coupling, which in r²SCAN hardly changes the host's gap.", "The host was relaxed with its symmetry kept. On a coarser k-mesh that both codes took, VASP's gap with the supercell's PAW files differs from our DFT code's in HSE06 by −0.018 eV (−0.3%), and in DD-RSH-CAM by −0.009 eV (−0.2%).", "DD-RSH-CAM's share of exact exchange comes from the electronic permittivity in r²SCAN, and wasn't made self-consistent. Fitted to the screening in the random-phase approximation on r²SCAN's bands, its inverse range is 1.68 Å⁻¹.", "The search can still miss a lower structure. In 91 settled defects of a random sample, twelve further random starting structures at each charge that they held lowered the least energy at some Fermi level by over 0.1 eV in 11, in r²SCAN's first supercell. The median of those falls was 0.4 eV (17% of the gap), and the largest 1.9 eV. Counting unstable charges too, 27 of 424 states fell by over 0.1 eV. This record's values include no such further random structures.", "To scale any error here, 0.1 eV is 1.9% of this crystal's gap in HSE06. The tests and other runs of ours that the methods' notes cite mostly used earlier builds of the programs."], "on r²SCAN": ["Aligned by the mean electrostatic potential, HSE06's valence-band top lies 0.60 eV below r²SCAN's, and its conduction-band bottom 0.38 eV above r²SCAN's, whose gap is 4.33 eV with the supercell's settings. Unless it is said below, a deep level stays put while those edges move, so its depth changes by that edge's shift.", "With r²SCAN, VASP also relaxed the states that are stable or nearly so in a larger supercell, of 280 atoms whose images lie 12.8 Å apart, and corrected them likewise. That changed their energies by −0.06 eV at +1 and −0.25 eV at 0. The results include those changes, while the structures and the relaxation that follows a capture are the first cell's. Any other charge takes the change of the nearest one that was repeated. Counting from the valence-band top, the first cell alone gave (+1/0) at 4.72 eV. Not all of that is settled. A still larger cell might move (+1/0) by up to as much again, either way.", "It isn't clear whether one of its orbitals shifts with a band edge from r²SCAN to HSE06, which leaves its donor level (between 0.39 and 0.76 eV below the conduction-band bottom) unsettled.", "At a charge of +1, it has 4 C at 1.68 Å, where C had 4 C at 1.54 Å. At a charge of 0, with one unpaired electron, it has 4 C at 1.68 Å, where C had 4 C at 1.54 Å.", "At a charge of 0 the defect can capture a hole from the valence-band top, which frees 4.54 eV. Its luminescence isn't settled, since its level (+1/0) turns on whether one of its orbitals moves with a band edge, which is in doubt, so these numbers are only for information. The atoms then move, by 0.3 amu^½ Å in mass-weighted distance, and give 0.08 eV to phonons, so the emission peaks at 4.45 eV. They relax too little within the cell for the phonons' energy to be told from noise, but by a classical estimate the band is 0.15 eV wide at half its height at 300 K. As it came, that energy is 113 meV, for a Huang–Rhys factor of 0.7, which is only for information. Any error in HSE06's gap passes into these energies.", "These numbers aren't settled, and are only for information. With the Fermi level at the valence-band top, the formation energy came out at 6.95 eV at a charge of 0. Counted from the valence-band top, the runs put the level (+1/0) at 4.54 eV.", "At a charge of −1, where it isn't stable, the last carriers may be the band's own, which only so small a cell holds near the defect. HSE06 often makes so wide a gap too narrow, by a few tenths of an eV or, in the widest, by over 2 eV, so levels may lie further from one edge or both than is given, and one just inside the true gap may be missed. The edges' error also passes into the formation energies of charged states, and of those with a shallow or localised carrier.", "The chemical potentials rest on energies at 0 K in r²SCAN, by our DFT code, of the elements, the host and any competing phases, each relaxed within its symmetry and searched for lower magnetic states in small cells. Those phases were picked from lists of known and predicted crystals by earlier calculations and learned potentials' estimates, so one may have been missed. Unmeasured cells that seem to be only the host with a little of the guest weren't counted.", "Carbon's chemical potential is diamond's own, counted from graphite."], "on HSE06": ["Our DFT code then relaxed the perfect cell and four of the defect's structures in HSE06, on the same lattice. The perfect cell's atoms hardly moved. The valence-band top is the perfect cell's highest level, moved by HSE06's step from its k-point to the true top, and the gap of 5.3 eV is HSE06's by our DFT code.", "At each structure's end our DFT code searched for a lower electronic state, with the net spin free. The atoms were held in that search, so it can miss a state that is lower only once they have moved. For the states that count it found none more than 0.03 eV lower.", "With r²SCAN, VASP also relaxed the states that are stable or nearly so in a larger supercell, of 280 atoms whose images lie 12.8 Å apart, and corrected them likewise. That changed their energies by −0.06 eV at +1 and −0.25 eV at 0. HSE06 wasn't run in that cell, and its energies at those charges are given the same changes. A still larger cell might move a level by up to as much again, either way. Any other charge takes the change of the nearest one that was repeated.", "As the Fermi level rises through the gap, the defect's charge goes from +1 to 0. (+1/0) lies 4.66 eV above the valence-band top and 0.64 eV below the conduction-band bottom. No negative state was found to be stable in the gap (though the crossing (0/−1) lies only 0.42 eV inside the conduction band).", "Counting from the valence-band top, the study from r²SCAN's energies, in the same gap, has (+1/0) at 4.54 eV. Not all of that study's levels are settled.", "At a charge of +1, it has 4 C at 1.70 Å, where C had 4 C at 1.54 Å. At a charge of 0, with one unpaired electron, it has 4 C at 1.70 Å, where C had 4 C at 1.54 Å.", "The defect's own relaxation in HSE06 gained 0.03 eV at +1, 0.02 eV at 0 and 0.03 eV at −1.", "At a charge of 0 the defect can capture a hole from the valence-band top, which frees 4.66 eV. The atoms then move, by 0.3 amu^½ Å in mass-weighted distance, and give 0.09 eV to phonons, so the emission peaks at 4.57 eV. By the forces that set off that motion, the phonons' mean energy is 107 meV, and so the Huang–Rhys factor is 0.9. That makes the band 0.24 eV wide at half its height in the cold, and 0.24 eV at 300 K. The two states' parabolas cross 55.6 eV up, which is the classical barrier to capture without light. Any error in HSE06's gap passes into these energies. Stiff modes rule the phonons' mean energy, so the Huang–Rhys factor is a lower bound. This hybrid's light, as it's calculated here, wasn't checked against measurement.", "HSE06 often makes so wide a gap too narrow, by a few tenths of an eV or, in the widest, by over 2 eV, so levels may lie further from one edge or both than is given, and one just inside the true gap may be missed."], "on DD-RSH-CAM": ["Our DFT code then relaxed the perfect cell and four of the defect's structures in DD-RSH-CAM, on the same lattice. The perfect cell's atoms hardly moved. The valence-band top is the perfect cell's highest level, moved by DD-RSH-CAM's step from its k-point to the true top, and the gap of 5.6 eV is DD-RSH-CAM's by our DFT code. DD-RSH-CAM's share of exact exchange falls from 100% at short range to 17% at long range, which is the inverse of the crystal's electronic permittivity, and is half way between at 0.3 Å.", "At each structure's end our DFT code searched for a lower electronic state, with the net spin free. The atoms were held in that search, so it can miss a state that is lower only once they have moved. For the states that count it found none more than 0.03 eV lower.", "With r²SCAN, VASP also relaxed the states that are stable or nearly so in a larger supercell, of 280 atoms whose images lie 12.8 Å apart, and corrected them likewise. That changed their energies by −0.06 eV at +1 and −0.25 eV at 0. DD-RSH-CAM wasn't run in that cell, and its energies at those charges are given the same changes. A still larger cell might move a level by up to as much again, either way. Any other charge takes the change of the nearest one that was repeated.", "As the Fermi level rises through the gap, the defect's charge goes from +1 to 0. (+1/0) lies 4.78 eV above the valence-band top and 0.77 eV below the conduction-band bottom. No negative state was found to be stable in the gap (though the crossing (0/−1) lies only 0.25 eV inside the conduction band).", "Counting from the valence-band top, the study from r²SCAN's energies, in HSE06's gap of 5.3 eV, has (+1/0) at 4.54 eV. That puts (+1/0) 0.76 eV below HSE06's conduction-band bottom. Not all of that study's levels are settled.", "At a charge of +1, it has 4 C at 1.70 Å, where C had 4 C at 1.54 Å. At a charge of 0, with one unpaired electron, it has 4 C at 1.70 Å, where C had 4 C at 1.54 Å.", "The defect's own relaxation in DD-RSH-CAM gained 0.03 eV at +1, 0.02 eV at 0 and 0.02 eV at −1.", "At a charge of 0 the defect can capture a hole from the valence-band top, which frees 4.78 eV. The atoms then move, by 0.3 amu^½ Å in mass-weighted distance, and give 0.08 eV to phonons, so the emission peaks at 4.70 eV. They relax too little within the cell for the phonons' energy to be told from noise, but by a classical estimate the band is 0.15 eV wide at half its height at 300 K. As it came, that energy is 108 meV, for a Huang–Rhys factor of 0.8, which is only for information. Any error in DD-RSH-CAM's gap passes into these energies. With so little relaxation the barrier can't be told from noise either. This hybrid's light, as it's calculated here, wasn't checked against measurement."]}, "run_times": ["HSE06 single point, with a search for lower states, in our DFT code (128 atoms): 159 s on 8 vCPUs (AMD EPYC).", "HSE06 relaxation, with a search for lower states, in our DFT code (128 atoms): 114 s on 8 vCPUs (AMD EPYC).", "HSE06 band edges of the host in our DFT code (2 atoms): 4 s on 16 vCPUs (AMD EPYC).", "HSE06 relaxation, with a search for lower states, in our DFT code (128 atoms): 16 s on one H100.", "HSE06 relaxation, with a search for lower states, in our DFT code, 3 runs (128 atoms): 20 to 27 s each on one H200.", "DD-RSH-CAM single point, with a search for lower states, in our DFT code (128 atoms): 202 s on 8 vCPUs (AMD EPYC).", "DD-RSH-CAM relaxation, with a search for lower states, in our DFT code (128 atoms): 118 s on 8 vCPUs (AMD EPYC).", "DD-RSH-CAM band edges of the host in our DFT code (2 atoms): 6 s on 16 vCPUs (AMD EPYC).", "DD-RSH-CAM relaxation, with a search for lower states, in our DFT code, 2 runs (128 atoms): 23 to 30 s each on one H200.", "DD-RSH-CAM relaxation, with a search for lower states, in our DFT code, 2 runs (128 atoms): 25 to 41 s each on one H100.", "HSE06 single point, with a search for lower states, in our DFT code (128 atoms): 10 s on one H200.", "DD-RSH-CAM single point, with a search for lower states, in our DFT code (128 atoms): 16 s on one H100.", "HSE06 single point of a reference in our DFT code, 2 runs (4 atoms): 16 s each on 8 vCPUs (AMD EPYC).", "r²SCAN single point, with a search for lower states, in our DFT code, 3 runs (128 atoms): 28 to 45 s each on 8 vCPUs (AMD EPYC).", "r²SCAN single point of a reference in our DFT code, 2 runs (4 atoms): 3 to 4 s each on 8 vCPUs (AMD EPYC)."]}